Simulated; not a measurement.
{"material": "amorphous In₀.₇Er₀.₃O₁.₅ on GaN", "family": "amorphous insulators on GaN and silicon carbide", "design": {"channel": "GaN", "host": "In", "guest": "Er", "share": 0.3, "nitrogen": 0}, "what": "one periodic stack of amorphous In₀.₇Er₀.₃O₁.₅ and GaN(0001), with two interfaces", "formula": "Er14Ga120In32H18N120O78", "method": "Quenched from the melt with the learned potential PET-MAD, and partly relaxed in r²SCAN (our DFT code) with the channel's inner planes held. The barriers use this stack's line-up, HSE06 edges for the channel, and dielectric-dependent PBE0 edges for the vibrating glass. The channel is two mirrored halves, whose backs are capped with hydrogen and face each other across a gap.", "check_against_measurements": {"summary": "Barriers for holes were compared with 18 photoemission values from three groups, mostly of simple oxides on GaN. A change of insulator within one group's values was 0.63 eV off, against 1.03 eV for predicting no change, but among the metal oxides alone it was hardly better than predicting no change. Barriers for electrons failed the same check (1.6 eV off, no better than no change), and oxynitrides, the interface's own dipole and the other properties are unchecked.", "properties": {"barrier for holes": {"bar": "missed, with an error in a change of 0.63 eV, where 0.5 was allowed and predicting no change gives 1.03", "least_change_taken_as_resolved": "0.65 eV"}}, "failed": {"barrier for electrons": "an error in a change of 1.63 eV, against a bar of 0.50 and 1.60 for predicting no change"}}, "known_limit": "Against 12 measured cases on GaN and SiC, ten of this method's conduction edges were within about 0.8 eV, as often high as low. MgO's was about 3 eV too low, and that of an oxide of Al and Ti 1.5 eV too high. So a change in the barrier for electrons between insulators was no better than predicting none. Where our DFT code holds a lanthanide's 4f shell in the core, it uses pslibrary's PAW files with an added f projector. That projector was set by agreement with VASP, so a repeat in VASP isn't wholly independent.", "caveats": ["The learned potential treated Er as Y. DFT has Er with its 4f shell in the core, so the edges leave out any 4f levels.", "By our own rule, a cell is partly crystallised if its cations' strongest Bragg peak is over half a perfect crystal's. Glassy ones have 0.15 to 0.4 of it, and some lie between.", "The hybrid's gaps of these glasses can miss those of real films by about 2 eV either way. Silica's is 9.9 eV against a measured 8.9 (Afanas'ev and Stesmans, 2000), and MgO's barriers on GaN are 2.3 eV for holes and 0.1 for electrons, against a measured 1.2 and 2.8 (Supardan and colleagues, 2019)."], "quench_ps": 13.8, "partly_crystallised": false, "strongest_bragg_peak_of_the_cations": 0.255, "barriers_ev": {"electrons": -1.274, "holes": 1.47}, "r2scan_gap_at_one_k_point_ev": 1.387, "largest_force_left_ev_angstrom": 0.077, "structure_from_learned_potential": {"lattice_angstrom": [[9.567, 5.524, 0.0], [-9.567, 5.524, 0.0], [0.0, 0.0, 47.957]], "sites_fractional": [["Ga", 0.997, 0.497, 0.5828], ["Ga", 0.1598, 0.8255, 0.5858], ["Ga", 0.9998, 0.0003, 0.5867], ["Ga", 0.1651, 0.3306, 0.583], ["Ga", 0.3338, 0.6689, 0.5837], ["Ga", 0.3293, 0.1634, 0.5855], ["Ga", 0.4952, 0.4968, 0.5841], ["Ga", 0.6665, 0.8352, 0.5852], ["Ga", 0.4957, 0.9988, 0.5866], ["Ga", 0.6644, 0.3338, 0.5853], ["Ga", 0.8308, 0.6677, 0.5858], ["Ga", 0.8303, 0.1652, 0.5862], ["N", 0.1651, 0.6637, 0.5706], ["N", 0.3293, 0.9965, 0.5724], ["N", 0.1654, 0.1639, 0.5714], ["N", 0.3314, 0.5005, 0.5708], ["N", 0.5008, 0.8364, 0.5719], ["N", 0.4964, 0.3296, 0.5717], ["N", 0.6634, 0.6667, 0.5719], ["N", 0.833, 0.9997, 0.5721], ["N", 0.6625, 0.1655, 0.5725], ["N", 0.8298, 0.5002, 0.5716], ["N", 0.9965, 0.833, 0.5721], ["N", 0.9961, 0.3284, 0.571], ["Ga", 0.1666, 0.6668, 0.5306], ["Ga", 0.3329, 0.9994, 0.5317], ["Ga", 0.1664, 0.1655, 0.531], ["Ga", 0.3333, 0.5003, 0.5306], ["Ga", 0.5006, 0.8344, 0.5311], ["Ga", 0.4994, 0.3324, 0.5311], ["Ga", 0.6667, 0.6671, 0.5313], ["Ga", 0.8339, 0.0003, 0.5315], ["Ga", 0.6661, 0.1663, 0.5317], ["Ga", 0.8324, 0.5002, 0.531], ["Ga", 0.9997, 0.8336, 0.5316], ["Ga", 0.999, 0.3321, 0.5307], ["N", 0.0, 0.5, 0.5176], ["N", 0.1667, 0.8333, 0.5176], ["N", 0.0, 0.0, 0.5176], ["N", 0.1667, 0.3333, 0.5176], ["N", 0.3333, 0.6667, 0.5176], ["N", 0.3333, 0.1667, 0.5176], ["N", 0.5, 0.5, 0.5176], ["N", 0.6667, 0.8333, 0.5176], ["N", 0.5, 0.0, 0.5176], ["N", 0.6667, 0.3333, 0.5176], ["N", 0.8333, 0.6667, 0.5176], ["N", 0.8333, 0.1667, 0.5176], ["Ga", 0.0, 0.5, 0.4767], ["Ga", 0.1667, 0.8333, 0.4767], ["Ga", 0.0, 0.0, 0.4767], ["Ga", 0.1667, 0.3333, 0.4767], ["Ga", 0.3333, 0.6667, 0.4767], ["Ga", 0.3333, 0.1667, 0.4767], ["Ga", 0.5, 0.5, 0.4767], ["Ga", 0.6667, 0.8333, 0.4767], ["Ga", 0.5, 0.0, 0.4767], ["Ga", 0.6667, 0.3333, 0.4767], ["Ga", 0.8333, 0.6667, 0.4767], ["Ga", 0.8333, 0.1667, 0.4767], ["N", 0.1667, 0.6667, 0.4634], ["N", 0.3333, 1.0, 0.4634], ["N", 0.1667, 0.1667, 0.4634], ["N", 0.3333, 0.5, 0.4634], ["N", 0.5, 0.8333, 0.4634], ["N", 0.5, 0.3333, 0.4634], ["N", 0.6667, 0.6667, 0.4634], ["N", 0.8333, 1.0, 0.4634], ["N", 0.6667, 0.1667, 0.4634], ["N", 0.8333, 0.5, 0.4634], ["N", 0.0, 0.8333, 0.4634], ["N", 1.0, 0.3333, 0.4634], ["Ga", 0.1667, 0.6667, 0.4226], ["Ga", 0.3333, 1.0, 0.4226], ["Ga", 0.1667, 0.1667, 0.4226], ["Ga", 0.3333, 0.5, 0.4226], ["Ga", 0.5, 0.8333, 0.4226], ["Ga", 0.5, 0.3333, 0.4226], ["Ga", 0.6667, 0.6667, 0.4226], ["Ga", 0.8333, 1.0, 0.4226], ["Ga", 0.6667, 0.1667, 0.4226], ["Ga", 0.8333, 0.5, 0.4226], ["Ga", 0.0, 0.8333, 0.4226], ["Ga", 1.0, 0.3333, 0.4226], ["N", 0.0, 0.5, 0.4092], ["N", 0.1667, 0.8333, 0.4092], ["N", 0.0, 0.0, 0.4092], ["N", 0.1667, 0.3333, 0.4092], ["N", 0.3333, 0.6667, 0.4092], ["N", 0.3333, 0.1667, 0.4092], ["N", 0.5, 0.5, 0.4092], ["N", 0.6667, 0.8333, 0.4092], ["N", 0.5, 0.0, 0.4092], ["N", 0.6667, 0.3333, 0.4092], ["N", 0.8333, 0.6667, 0.4092], ["N", 0.8333, 0.1667, 0.4092], ["Ga", 0.0, 0.5, 0.3684], ["Ga", 0.1667, 0.8333, 0.3684], ["Ga", 0.0, 0.0, 0.3684], ["Ga", 0.1667, 0.3333, 0.3684], ["Ga", 0.3333, 0.6667, 0.3684], ["Ga", 0.3333, 0.1667, 0.3684], ["Ga", 0.5, 0.5, 0.3684], ["Ga", 0.6667, 0.8333, 0.3684], ["Ga", 0.5, 0.0, 0.3684], ["Ga", 0.6667, 0.3333, 0.3684], ["Ga", 0.8333, 0.6667, 0.3684], ["Ga", 0.8333, 0.1667, 0.3684], ["N", 0.1667, 0.6667, 0.3551], ["N", 0.3333, 1.0, 0.3551], ["N", 0.1667, 0.1667, 0.3551], ["N", 0.3333, 0.5, 0.3551], ["N", 0.5, 0.8333, 0.3551], ["N", 0.5, 0.3333, 0.3551], ["N", 0.6667, 0.6667, 0.3551], ["N", 0.8333, 1.0, 0.3551], ["N", 0.6667, 0.1667, 0.3551], ["N", 0.8333, 0.5, 0.3551], ["N", 0.0, 0.8333, 0.3551], ["N", 1.0, 0.3333, 0.3551], ["H", 0.3333, 1.0, 0.3338], ["H", 0.1667, 0.1667, 0.3338], ["H", 0.3333, 0.5, 0.3338], ["H", 0.5, 0.8333, 0.3338], ["H", 0.6667, 0.6667, 0.3338], ["H", 0.6667, 0.1667, 0.3338], ["H", 0.8333, 0.5, 0.3338], ["H", 0.0, 0.8333, 0.3338], ["H", 1.0, 0.3333, 0.3338], ["Ga", 0.0018, 0.5007, 0.0024], ["Ga", 0.1688, 0.8332, 0.9997], ["Ga", 0.0013, 0.9977, 0.0003], ["Ga", 0.1688, 0.3336, 0.0002], ["Ga", 0.3369, 0.6709, 0.9989], ["Ga", 0.3363, 0.1678, 0.0001], ["Ga", 0.5029, 0.5022, 0.9987], ["Ga", 0.6698, 0.8358, 0.0005], ["Ga", 0.5063, 0.0039, 0.9991], ["Ga", 0.6695, 0.3335, 0.9994], ["Ga", 0.8387, 0.6669, 0.9997], ["Ga", 0.8371, 0.1682, 0.0], ["N", 0.1709, 0.6691, 0.0137], ["N", 0.3374, 0.0012, 0.0129], ["N", 0.1688, 0.1669, 0.0132], ["N", 0.336, 0.5029, 0.0123], ["N", 0.5017, 0.8348, 0.0132], ["N", 0.5025, 0.3353, 0.0129], ["N", 0.6702, 0.6675, 0.0129], ["N", 0.837, 0.0011, 0.0138], ["N", 0.6705, 0.1686, 0.0132], ["N", 0.8334, 0.4996, 0.014], ["N", 0.0033, 0.8331, 0.0135], ["N", 0.0029, 0.3332, 0.0141], ["Ga", 0.1679, 0.6676, 0.0541], ["Ga", 0.3342, 0.0001, 0.0536], ["Ga", 0.167, 0.1667, 0.0539], ["Ga", 0.334, 0.5008, 0.0535], ["Ga", 0.5001, 0.8336, 0.0538], ["Ga", 0.5005, 0.3338, 0.0536], ["Ga", 0.6672, 0.6665, 0.0536], ["Ga", 0.8339, 0.0002, 0.0541], ["Ga", 0.6671, 0.1669, 0.0538], ["Ga", 0.8328, 0.4999, 0.0542], ["Ga", 0.0004, 0.8331, 0.054], ["Ga", 0.0002, 0.3327, 0.0543], ["N", 0.0, 0.5, 0.0675], ["N", 0.1667, 0.8333, 0.0675], ["N", 0.0, 0.0, 0.0675], ["N", 0.1667, 0.3333, 0.0675], ["N", 0.3333, 0.6667, 0.0675], ["N", 0.3333, 0.1667, 0.0675], ["N", 0.5, 0.5, 0.0675], ["N", 0.6667, 0.8333, 0.0675], ["N", 0.5, 0.0, 0.0675], ["N", 0.6667, 0.3333, 0.0675], ["N", 0.8333, 0.6667, 0.0675], ["N", 0.8333, 0.1667, 0.0675], ["Ga", 0.0, 0.5, 0.1083], ["Ga", 0.1667, 0.8333, 0.1083], ["Ga", 0.0, 0.0, 0.1083], ["Ga", 0.1667, 0.3333, 0.1083], ["Ga", 0.3333, 0.6667, 0.1083], ["Ga", 0.3333, 0.1667, 0.1083], ["Ga", 0.5, 0.5, 0.1083], ["Ga", 0.6667, 0.8333, 0.1083], ["Ga", 0.5, 0.0, 0.1083], ["Ga", 0.6667, 0.3333, 0.1083], ["Ga", 0.8333, 0.6667, 0.1083], ["Ga", 0.8333, 0.1667, 0.1083], ["N", 0.1667, 0.6667, 0.1217], ["N", 0.3333, 1.0, 0.1217], ["N", 0.1667, 0.1667, 0.1217], ["N", 0.3333, 0.5, 0.1217], ["N", 0.5, 0.8333, 0.1217], ["N", 0.5, 0.3333, 0.1217], ["N", 0.6667, 0.6667, 0.1217], ["N", 0.8333, 1.0, 0.1217], ["N", 0.6667, 0.1667, 0.1217], ["N", 0.8333, 0.5, 0.1217], ["N", 0.0, 0.8333, 0.1217], ["N", 1.0, 0.3333, 0.1217], ["Ga", 0.1667, 0.6667, 0.1625], ["Ga", 0.3333, 1.0, 0.1625], ["Ga", 0.1667, 0.1667, 0.1625], ["Ga", 0.3333, 0.5, 0.1625], ["Ga", 0.5, 0.8333, 0.1625], ["Ga", 0.5, 0.3333, 0.1625], ["Ga", 0.6667, 0.6667, 0.1625], ["Ga", 0.8333, 1.0, 0.1625], ["Ga", 0.6667, 0.1667, 0.1625], ["Ga", 0.8333, 0.5, 0.1625], ["Ga", 0.0, 0.8333, 0.1625], ["Ga", 1.0, 0.3333, 0.1625], ["N", 0.0, 0.5, 0.1758], ["N", 0.1667, 0.8333, 0.1758], ["N", 0.0, 0.0, 0.1758], ["N", 0.1667, 0.3333, 0.1758], ["N", 0.3333, 0.6667, 0.1758], ["N", 0.3333, 0.1667, 0.1758], ["N", 0.5, 0.5, 0.1758], ["N", 0.6667, 0.8333, 0.1758], ["N", 0.5, 0.0, 0.1758], ["N", 0.6667, 0.3333, 0.1758], ["N", 0.8333, 0.6667, 0.1758], ["N", 0.8333, 0.1667, 0.1758], ["Ga", 0.0, 0.5, 0.2166], ["Ga", 0.1667, 0.8333, 0.2166], ["Ga", 0.0, 0.0, 0.2166], ["Ga", 0.1667, 0.3333, 0.2166], ["Ga", 0.3333, 0.6667, 0.2166], ["Ga", 0.3333, 0.1667, 0.2166], ["Ga", 0.5, 0.5, 0.2166], ["Ga", 0.6667, 0.8333, 0.2166], ["Ga", 0.5, 0.0, 0.2166], ["Ga", 0.6667, 0.3333, 0.2166], ["Ga", 0.8333, 0.6667, 0.2166], ["Ga", 0.8333, 0.1667, 0.2166], ["N", 0.1667, 0.6667, 0.23], ["N", 0.3333, 1.0, 0.23], ["N", 0.1667, 0.1667, 0.23], ["N", 0.3333, 0.5, 0.23], ["N", 0.5, 0.8333, 0.23], ["N", 0.5, 0.3333, 0.23], ["N", 0.6667, 0.6667, 0.23], ["N", 0.8333, 1.0, 0.23], ["N", 0.6667, 0.1667, 0.23], ["N", 0.8333, 0.5, 0.23], ["N", 0.0, 0.8333, 0.23], ["N", 1.0, 0.3333, 0.23], ["H", 0.3333, 1.0, 0.2512], ["H", 0.1667, 0.1667, 0.2512], ["H", 0.3333, 0.5, 0.2512], ["H", 0.5, 0.8333, 0.2512], ["H", 0.6667, 0.6667, 0.2512], ["H", 0.6667, 0.1667, 0.2512], ["H", 0.8333, 0.5, 0.2512], ["H", 0.0, 0.8333, 0.2512], ["H", 1.0, 0.3333, 0.2512], ["O", 0.1472, 0.8028, 0.6229], ["In", 0.0814, 0.8729, 0.767], ["In", 0.6091, 0.4205, 0.8755], ["O", 0.9633, 0.0913, 0.798], ["O", 0.8395, 0.158, 0.9618], ["In", 0.0815, 0.2773, 0.8224], ["Er", 0.2737, 0.9577, 0.6503], ["O", 0.2323, 0.6924, 0.7843], ["O", 0.2941, 0.9578, 0.9106], ["O", 0.1779, 0.8425, 0.9612], ["Er", 0.1921, 0.5531, 0.8619], ["In", 0.5745, 0.784, 0.8708], ["In", 0.1629, 0.6874, 0.7034], ["O", 0.0597, 0.7323, 0.7361], ["O", 0.1501, 0.5313, 0.7317], ["In", 0.7131, 0.6366, 0.7679], ["Er", 0.8801, 0.5351, 0.6503], ["O", 0.8848, 0.8501, 0.7508], ["Er", 0.6906, 0.6826, 0.938], ["O", 0.5156, 0.6792, 0.6729], ["In", 0.8479, 0.4927, 0.9397], ["O", 0.2335, 0.4621, 0.8994], ["O", 0.1096, 0.109, 0.9101], ["O", 0.3401, 0.673, 0.6225], ["O", 0.9955, 0.3533, 0.8508], ["O", 0.4833, 0.6068, 0.7471], ["O", 0.4914, 0.4854, 0.6221], ["O", 0.7933, 0.3337, 0.6783], ["O", 0.3491, 0.8516, 0.6854], ["O", 0.0039, 0.7004, 0.6803], ["In", 0.2479, 0.2972, 0.8839], ["O", 0.3975, 0.7255, 0.8445], ["O", 0.3216, 0.1578, 0.6249], ["O", 0.8395, 0.3422, 0.7922], ["O", 0.4823, 0.1599, 0.6756], ["O", 0.7342, 0.839, 0.9048], ["O", 0.846, 0.6628, 0.9612], ["In", 0.4642, 0.0427, 0.8836], ["O", 0.5692, 0.5907, 0.8628], ["Er", 0.9211, 0.9877, 0.8788], ["Er", 0.48, 0.5072, 0.8224], ["O", 0.6633, 0.3361, 0.6246], ["O", 0.3763, 0.0, 0.8454], ["O", 0.5036, 0.8896, 0.9022], ["Er", 0.8429, 0.0061, 0.653], ["O", 0.5245, 0.0033, 0.9606], ["In", 0.1596, 0.1883, 0.6499], ["O", 0.1055, 0.5182, 0.6763], ["O", 0.485, 0.3145, 0.8386], ["O", 0.2205, 0.9497, 0.7987], ["In", 0.4875, 0.823, 0.6496], ["In", 0.9326, 0.6734, 0.8323], ["O", 0.8417, 0.3753, 0.7351], ["Er", 0.2765, 0.1157, 0.8301], ["In", 0.3092, 0.1702, 0.7042], ["In", 0.6744, 0.37, 0.7098], ["O", 0.4191, 0.2883, 0.8988], ["O", 0.3292, 0.6768, 0.9594], ["Er", 0.0012, 0.5232, 0.7682], ["O", 0.7786, 0.4797, 0.8465], ["Er", 0.5021, 0.5347, 0.7053], ["O", 0.5503, 0.1702, 0.7325], ["O", 0.8743, 0.1387, 0.9047], ["In", 0.2982, 0.8217, 0.82], ["In", 0.1709, 0.5004, 0.6386], ["O", 0.2798, 0.2496, 0.7946], ["Er", 0.4306, 0.2298, 0.7667], ["In", 0.8575, 0.2981, 0.8831], ["In", 0.4884, 0.3281, 0.6473], ["In", 0.1805, 0.009, 0.9388], ["In", 0.0066, 0.1618, 0.9413], ["O", 0.34, 0.1721, 0.9614], ["O", 0.7197, 0.578, 0.7261], ["O", 0.1153, 0.682, 0.8421], ["In", 0.5029, 0.3348, 0.9398], ["O", 0.6474, 0.235, 0.8846], ["O", 0.816, 0.659, 0.6243], ["O", 0.6641, 0.8336, 0.6248], ["O", 0.6699, 0.3339, 0.9608], ["In", 0.305, 0.5801, 0.7634], ["O", 0.3378, 0.3364, 0.676], ["Er", 0.9789, 0.3356, 0.703], ["O", 0.6903, 0.5005, 0.9149], ["O", 0.2725, 0.4236, 0.842], ["In", 0.7158, 0.191, 0.7618], ["O", 0.4614, 0.3397, 0.7262], ["O", 0.1647, 0.0322, 0.6774], ["O", 0.9748, 0.1809, 0.7347], ["O", 0.8242, 0.8674, 0.6916], ["O", 0.9316, 0.8508, 0.8439], ["O", 0.664, 0.0068, 0.7383], ["O", 0.9756, 0.4734, 0.9083], ["O", 0.59, 0.4388, 0.7868], ["In", 0.1129, 0.1989, 0.7653], ["O", 0.8062, 0.1441, 0.6239], ["In", 0.9057, 0.7517, 0.7101], ["O", 0.5113, 0.5071, 0.96], ["In", 0.8148, 0.9036, 0.8158], ["O", 0.0023, 0.5006, 0.9647], ["O", 0.9917, 0.4823, 0.6207], ["O", 0.9193, 0.6668, 0.7877], ["O", 0.6498, 0.4954, 0.6735], ["O", 0.1194, 0.1468, 0.8535], ["In", 0.5297, 0.0147, 0.7059], ["Er", 0.1589, 0.5002, 0.9382], ["Er", 0.685, 0.9927, 0.9337], ["O", 0.2061, 0.0866, 0.7447], ["O", 0.1777, 0.3381, 0.6213], ["O", 0.6575, 0.7171, 0.8016], ["O", 0.0081, 0.9953, 0.9617], ["O", 0.7449, 0.9587, 0.851], ["O", 0.1341, 0.3926, 0.782], ["In", 0.8256, 0.9754, 0.7271], ["O", 0.4823, 0.9922, 0.6263], ["O", 0.6485, 0.0046, 0.6733], ["In", 0.645, 0.6509, 0.6441], ["O", 0.5524, 0.1575, 0.7905], ["In", 0.6657, 0.1742, 0.6476], ["In", 0.3512, 0.8552, 0.9398], ["In", 0.6713, 0.3374, 0.8145], ["O", 0.673, 0.8375, 0.9624], ["O", 0.0034, 0.0189, 0.6248], ["O", 0.1625, 0.3355, 0.9613], ["O", 0.9989, 0.1964, 0.6734]]}, "structure_after_r2scan": {"lattice_angstrom": [[9.567, 5.524, 0.0], [-9.567, 5.524, 0.0], [0.0, 0.0, 47.957]], "sites_fractional": [["Ga", 0.9982, 0.4976, 0.5836], ["Ga", 0.1611, 0.8267, 0.5862], ["Ga", 0.0005, 0.0003, 0.5868], ["Ga", 0.1656, 0.3299, 0.5837], ["Ga", 0.3341, 0.6686, 0.584], ["Ga", 0.3299, 0.1631, 0.5855], ["Ga", 0.496, 0.4971, 0.5841], ["Ga", 0.667, 0.8347, 0.5851], ["Ga", 0.4964, 0.9984, 0.5864], ["Ga", 0.665, 0.3333, 0.5851], ["Ga", 0.8314, 0.6681, 0.5855], ["Ga", 0.8312, 0.1648, 0.5861], ["N", 0.1656, 0.6641, 0.5711], ["N", 0.3305, 0.9969, 0.5725], ["N", 0.1661, 0.164, 0.5716], ["N", 0.3316, 0.5, 0.5712], ["N", 0.5011, 0.8359, 0.5721], ["N", 0.4971, 0.3298, 0.5719], ["N", 0.664, 0.6666, 0.5719], ["N", 0.8336, 0.9996, 0.5722], ["N", 0.6636, 0.1653, 0.5726], ["N", 0.8311, 0.5003, 0.5719], ["N", 0.9976, 0.8333, 0.5723], ["N", 0.9972, 0.3293, 0.5715], ["Ga", 0.1666, 0.6668, 0.5308], ["Ga", 0.333, 0.9995, 0.5316], ["Ga", 0.1664, 0.1657, 0.531], ["Ga", 0.3331, 0.5002, 0.5307], ["Ga", 0.5006, 0.8343, 0.5311], ["Ga", 0.4994, 0.3324, 0.5311], ["Ga", 0.6668, 0.6671, 0.5311], ["Ga", 0.834, 0.0002, 0.5315], ["Ga", 0.6662, 0.1662, 0.5315], ["Ga", 0.8329, 0.5003, 0.5311], ["Ga", 0.9999, 0.8338, 0.5316], ["Ga", 0.9993, 0.3324, 0.5309], ["N", 0.0, 0.5, 0.5176], ["N", 0.1667, 0.8333, 0.5176], ["N", 0.0, 0.0, 0.5176], ["N", 0.1667, 0.3333, 0.5176], ["N", 0.3333, 0.6667, 0.5176], ["N", 0.3333, 0.1667, 0.5176], ["N", 0.5, 0.5, 0.5176], ["N", 0.6667, 0.8333, 0.5176], ["N", 0.5, 0.0, 0.5176], ["N", 0.6667, 0.3333, 0.5176], ["N", 0.8333, 0.6667, 0.5176], ["N", 0.8333, 0.1667, 0.5176], ["Ga", 0.0, 0.5, 0.4767], ["Ga", 0.1667, 0.8333, 0.4767], ["Ga", 0.0, 0.0, 0.4767], ["Ga", 0.1667, 0.3333, 0.4767], ["Ga", 0.3333, 0.6667, 0.4767], ["Ga", 0.3333, 0.1667, 0.4767], ["Ga", 0.5, 0.5, 0.4767], ["Ga", 0.6667, 0.8333, 0.4767], ["Ga", 0.5, 0.0, 0.4767], ["Ga", 0.6667, 0.3333, 0.4767], ["Ga", 0.8333, 0.6667, 0.4767], ["Ga", 0.8333, 0.1667, 0.4767], ["N", 0.1667, 0.6667, 0.4634], ["N", 0.3333, 1.0, 0.4634], ["N", 0.1667, 0.1667, 0.4634], ["N", 0.3333, 0.5, 0.4634], ["N", 0.5, 0.8333, 0.4634], ["N", 0.5, 0.3333, 0.4634], ["N", 0.6667, 0.6667, 0.4634], ["N", 0.8333, 1.0, 0.4634], ["N", 0.6667, 0.1667, 0.4634], ["N", 0.8333, 0.5, 0.4634], ["N", 0.0, 0.8333, 0.4634], ["N", 1.0, 0.3333, 0.4634], ["Ga", 0.1667, 0.6667, 0.4226], ["Ga", 0.3333, 1.0, 0.4226], ["Ga", 0.1667, 0.1667, 0.4226], ["Ga", 0.3333, 0.5, 0.4226], ["Ga", 0.5, 0.8333, 0.4226], ["Ga", 0.5, 0.3333, 0.4226], ["Ga", 0.6667, 0.6667, 0.4226], ["Ga", 0.8333, 1.0, 0.4226], ["Ga", 0.6667, 0.1667, 0.4226], ["Ga", 0.8333, 0.5, 0.4226], ["Ga", 0.0, 0.8333, 0.4226], ["Ga", 1.0, 0.3333, 0.4226], ["N", 0.0, 0.5, 0.4092], ["N", 0.1667, 0.8333, 0.4092], ["N", 0.0, 0.0, 0.4092], ["N", 0.1667, 0.3333, 0.4092], ["N", 0.3333, 0.6667, 0.4092], ["N", 0.3333, 0.1667, 0.4092], ["N", 0.5, 0.5, 0.4092], ["N", 0.6667, 0.8333, 0.4092], ["N", 0.5, 0.0, 0.4092], ["N", 0.6667, 0.3333, 0.4092], ["N", 0.8333, 0.6667, 0.4092], ["N", 0.8333, 0.1667, 0.4092], ["Ga", 0.0, 0.5, 0.3684], ["Ga", 0.1667, 0.8333, 0.3684], ["Ga", 0.0, 0.0, 0.3684], ["Ga", 0.1667, 0.3333, 0.3684], ["Ga", 0.3333, 0.6667, 0.3684], ["Ga", 0.3333, 0.1667, 0.3684], ["Ga", 0.5, 0.5, 0.3684], ["Ga", 0.6667, 0.8333, 0.3684], ["Ga", 0.5, 0.0, 0.3684], ["Ga", 0.6667, 0.3333, 0.3684], ["Ga", 0.8333, 0.6667, 0.3684], ["Ga", 0.8333, 0.1667, 0.3684], ["N", 0.1667, 0.6667, 0.3551], ["N", 0.3333, 1.0, 0.3551], ["N", 0.1667, 0.1667, 0.3551], ["N", 0.3333, 0.5, 0.3551], ["N", 0.5, 0.8333, 0.3551], ["N", 0.5, 0.3333, 0.3551], ["N", 0.6667, 0.6667, 0.3551], ["N", 0.8333, 1.0, 0.3551], ["N", 0.6667, 0.1667, 0.3551], ["N", 0.8333, 0.5, 0.3551], ["N", 0.0, 0.8333, 0.3551], ["N", 1.0, 0.3333, 0.3551], ["H", 0.3333, 1.0, 0.3338], ["H", 0.1667, 0.1667, 0.3338], ["H", 0.3333, 0.5, 0.3338], ["H", 0.5, 0.8333, 0.3338], ["H", 0.6667, 0.6667, 0.3338], ["H", 0.6667, 0.1667, 0.3338], ["H", 0.8333, 0.5, 0.3338], ["H", 0.0, 0.8333, 0.3338], ["H", 1.0, 0.3333, 0.3338], ["Ga", 0.001, 0.501, 0.0022], ["Ga", 0.1679, 0.8343, 0.9997], ["Ga", 0.0001, 0.9983, 0.0004], ["Ga", 0.1671, 0.334, 0.9999], ["Ga", 0.3349, 0.6709, 0.9987], ["Ga", 0.3354, 0.1686, 0.0001], ["Ga", 0.502, 0.5032, 0.9987], ["Ga", 0.6685, 0.8355, 0.0003], ["Ga", 0.5056, 0.0038, 0.9991], ["Ga", 0.6681, 0.3339, 0.9996], ["Ga", 0.8372, 0.6675, 0.9996], ["Ga", 0.835, 0.1676, 1.0], ["N", 0.17, 0.6698, 0.0136], ["N", 0.3373, 0.0022, 0.0128], ["N", 0.1679, 0.1679, 0.0131], ["N", 0.3346, 0.5031, 0.012], ["N", 0.5007, 0.8345, 0.0129], ["N", 0.5015, 0.3362, 0.0128], ["N", 0.6692, 0.6679, 0.0129], ["N", 0.8354, 0.0009, 0.0136], ["N", 0.6693, 0.1688, 0.0132], ["N", 0.8328, 0.5002, 0.0138], ["N", 0.0022, 0.8337, 0.0134], ["N", 0.0013, 0.3329, 0.0139], ["Ga", 0.1678, 0.6677, 0.0541], ["Ga", 0.3342, 0.0003, 0.0537], ["Ga", 0.1668, 0.1669, 0.0539], ["Ga", 0.3337, 0.5008, 0.0534], ["Ga", 0.4998, 0.8334, 0.0537], ["Ga", 0.5004, 0.334, 0.0537], ["Ga", 0.6671, 0.6667, 0.0537], ["Ga", 0.8336, 0.0001, 0.0541], ["Ga", 0.6669, 0.1669, 0.0539], ["Ga", 0.8327, 0.5, 0.0542], ["Ga", 0.0002, 0.8332, 0.054], ["Ga", 1.0, 0.3327, 0.0543], ["N", 0.0, 0.5, 0.0675], ["N", 0.1667, 0.8333, 0.0675], ["N", 0.0, 0.0, 0.0675], ["N", 0.1667, 0.3333, 0.0675], ["N", 0.3333, 0.6667, 0.0675], ["N", 0.3333, 0.1667, 0.0675], ["N", 0.5, 0.5, 0.0675], ["N", 0.6667, 0.8333, 0.0675], ["N", 0.5, 0.0, 0.0675], ["N", 0.6667, 0.3333, 0.0675], ["N", 0.8333, 0.6667, 0.0675], ["N", 0.8333, 0.1667, 0.0675], ["Ga", 0.0, 0.5, 0.1083], ["Ga", 0.1667, 0.8333, 0.1083], ["Ga", 0.0, 0.0, 0.1083], ["Ga", 0.1667, 0.3333, 0.1083], ["Ga", 0.3333, 0.6667, 0.1083], ["Ga", 0.3333, 0.1667, 0.1083], ["Ga", 0.5, 0.5, 0.1083], ["Ga", 0.6667, 0.8333, 0.1083], ["Ga", 0.5, 0.0, 0.1083], ["Ga", 0.6667, 0.3333, 0.1083], ["Ga", 0.8333, 0.6667, 0.1083], ["Ga", 0.8333, 0.1667, 0.1083], ["N", 0.1667, 0.6667, 0.1217], ["N", 0.3333, 1.0, 0.1217], ["N", 0.1667, 0.1667, 0.1217], ["N", 0.3333, 0.5, 0.1217], ["N", 0.5, 0.8333, 0.1217], ["N", 0.5, 0.3333, 0.1217], ["N", 0.6667, 0.6667, 0.1217], ["N", 0.8333, 1.0, 0.1217], ["N", 0.6667, 0.1667, 0.1217], ["N", 0.8333, 0.5, 0.1217], ["N", 0.0, 0.8333, 0.1217], ["N", 1.0, 0.3333, 0.1217], ["Ga", 0.1667, 0.6667, 0.1625], ["Ga", 0.3333, 1.0, 0.1625], ["Ga", 0.1667, 0.1667, 0.1625], ["Ga", 0.3333, 0.5, 0.1625], ["Ga", 0.5, 0.8333, 0.1625], ["Ga", 0.5, 0.3333, 0.1625], ["Ga", 0.6667, 0.6667, 0.1625], ["Ga", 0.8333, 1.0, 0.1625], ["Ga", 0.6667, 0.1667, 0.1625], ["Ga", 0.8333, 0.5, 0.1625], ["Ga", 0.0, 0.8333, 0.1625], ["Ga", 1.0, 0.3333, 0.1625], ["N", 0.0, 0.5, 0.1758], ["N", 0.1667, 0.8333, 0.1758], ["N", 0.0, 0.0, 0.1758], ["N", 0.1667, 0.3333, 0.1758], ["N", 0.3333, 0.6667, 0.1758], ["N", 0.3333, 0.1667, 0.1758], ["N", 0.5, 0.5, 0.1758], ["N", 0.6667, 0.8333, 0.1758], ["N", 0.5, 0.0, 0.1758], ["N", 0.6667, 0.3333, 0.1758], ["N", 0.8333, 0.6667, 0.1758], ["N", 0.8333, 0.1667, 0.1758], ["Ga", 0.0, 0.5, 0.2166], ["Ga", 0.1667, 0.8333, 0.2166], ["Ga", 0.0, 0.0, 0.2166], ["Ga", 0.1667, 0.3333, 0.2166], ["Ga", 0.3333, 0.6667, 0.2166], ["Ga", 0.3333, 0.1667, 0.2166], ["Ga", 0.5, 0.5, 0.2166], ["Ga", 0.6667, 0.8333, 0.2166], ["Ga", 0.5, 0.0, 0.2166], ["Ga", 0.6667, 0.3333, 0.2166], ["Ga", 0.8333, 0.6667, 0.2166], ["Ga", 0.8333, 0.1667, 0.2166], ["N", 0.1667, 0.6667, 0.23], ["N", 0.3333, 1.0, 0.23], ["N", 0.1667, 0.1667, 0.23], ["N", 0.3333, 0.5, 0.23], ["N", 0.5, 0.8333, 0.23], ["N", 0.5, 0.3333, 0.23], ["N", 0.6667, 0.6667, 0.23], ["N", 0.8333, 1.0, 0.23], ["N", 0.6667, 0.1667, 0.23], ["N", 0.8333, 0.5, 0.23], ["N", 0.0, 0.8333, 0.23], ["N", 1.0, 0.3333, 0.23], ["H", 0.3333, 1.0, 0.2512], ["H", 0.1667, 0.1667, 0.2512], ["H", 0.3333, 0.5, 0.2512], ["H", 0.5, 0.8333, 0.2512], ["H", 0.6667, 0.6667, 0.2512], ["H", 0.6667, 0.1667, 0.2512], ["H", 0.8333, 0.5, 0.2512], ["H", 0.0, 0.8333, 0.2512], ["H", 1.0, 0.3333, 0.2512], ["O", 0.155, 0.8134, 0.6234], ["In", 0.086, 0.8769, 0.766], ["In", 0.6074, 0.4239, 0.875], ["O", 0.9683, 0.0896, 0.798], ["O", 0.8329, 0.1527, 0.9617], ["In", 0.0749, 0.2774, 0.8223], ["Er", 0.2877, 0.9652, 0.6496], ["O", 0.2267, 0.6881, 0.7854], ["O", 0.2968, 0.9653, 0.9109], ["O", 0.1782, 0.8473, 0.9612], ["Er", 0.1954, 0.5521, 0.8606], ["In", 0.5744, 0.7856, 0.8707], ["In", 0.1647, 0.683, 0.7028], ["O", 0.0715, 0.7476, 0.7341], ["O", 0.1351, 0.529, 0.7335], ["In", 0.7232, 0.6375, 0.7678], ["Er", 0.865, 0.5251, 0.649], ["O", 0.8907, 0.8546, 0.7499], ["Er", 0.6885, 0.6817, 0.9378], ["O", 0.5213, 0.6789, 0.6736], ["In", 0.8451, 0.4935, 0.94], ["O", 0.2298, 0.4645, 0.8986], ["O", 0.1037, 0.1089, 0.9095], ["O", 0.3404, 0.6728, 0.6229], ["O", 0.9957, 0.3541, 0.8517], ["O", 0.4657, 0.5916, 0.7456], ["O", 0.4957, 0.4878, 0.6223], ["O", 0.8011, 0.3341, 0.6782], ["O", 0.3518, 0.8516, 0.6851], ["O", 0.9894, 0.666, 0.6811], ["In", 0.2434, 0.2969, 0.8839], ["O", 0.3954, 0.7346, 0.8462], ["O", 0.3237, 0.1571, 0.625], ["O", 0.8387, 0.3375, 0.7926], ["O", 0.4907, 0.1628, 0.6755], ["O", 0.7339, 0.838, 0.9045], ["O", 0.8418, 0.664, 0.961], ["In", 0.4629, 0.0423, 0.883], ["O", 0.5645, 0.5907, 0.8614], ["Er", 0.9162, 0.9876, 0.8784], ["Er", 0.4801, 0.5019, 0.8213], ["O", 0.6651, 0.3357, 0.6246], ["O", 0.3683, 0.0031, 0.8455], ["O", 0.5053, 0.8936, 0.9024], ["Er", 0.843, 0.0067, 0.6522], ["O", 0.5245, 0.0012, 0.9605], ["In", 0.1579, 0.184, 0.6512], ["O", 0.1428, 0.5118, 0.6798], ["O", 0.4817, 0.3149, 0.8381], ["O", 0.2068, 0.9446, 0.8004], ["In", 0.4884, 0.8202, 0.65], ["In", 0.9339, 0.6757, 0.8321], ["O", 0.8394, 0.3724, 0.7355], ["Er", 0.2749, 0.1203, 0.8291], ["In", 0.3177, 0.1669, 0.7043], ["In", 0.6782, 0.3692, 0.7093], ["O", 0.4179, 0.2957, 0.8988], ["O", 0.3219, 0.6754, 0.959], ["Er", 0.9965, 0.5175, 0.769], ["O", 0.7752, 0.4829, 0.8457], ["Er", 0.5051, 0.5326, 0.7054], ["O", 0.5478, 0.1616, 0.7327], ["O", 0.8662, 0.1339, 0.9044], ["In", 0.2924, 0.8221, 0.8207], ["In", 0.1721, 0.4989, 0.6393], ["O", 0.2897, 0.2549, 0.7937], ["Er", 0.4394, 0.2373, 0.766], ["In", 0.8546, 0.297, 0.8835], ["In", 0.4885, 0.3286, 0.6472], ["In", 0.1789, 0.0123, 0.9387], ["In", 0.0015, 0.1619, 0.941], ["O", 0.3379, 0.176, 0.9613], ["O", 0.7216, 0.5827, 0.7256], ["O", 0.1125, 0.6791, 0.8432], ["In", 0.5012, 0.3378, 0.9396], ["O", 0.6446, 0.2366, 0.8822], ["O", 0.8172, 0.6592, 0.6241], ["O", 0.6658, 0.8345, 0.6248], ["O", 0.667, 0.3356, 0.9608], ["In", 0.2956, 0.5753, 0.7633], ["O", 0.3393, 0.3325, 0.6768], ["Er", 0.9824, 0.3377, 0.7033], ["O", 0.6894, 0.5032, 0.9145], ["O", 0.2728, 0.4293, 0.8393], ["In", 0.7145, 0.187, 0.7619], ["O", 0.4739, 0.3404, 0.7253], ["O", 0.1725, 0.0278, 0.6775], ["O", 0.985, 0.1876, 0.7343], ["O", 0.8339, 0.8707, 0.69], ["O", 0.9253, 0.8487, 0.8446], ["O", 0.6752, 0.0082, 0.7378], ["O", 0.9703, 0.4686, 0.9092], ["O", 0.5937, 0.4392, 0.7864], ["In", 0.1183, 0.2011, 0.7655], ["O", 0.8097, 0.1455, 0.6241], ["In", 0.9106, 0.7513, 0.7087], ["O", 0.5116, 0.511, 0.9599], ["In", 0.8139, 0.9026, 0.8155], ["O", 0.0016, 0.5012, 0.9645], ["O", 0.9952, 0.4878, 0.622], ["O", 0.9219, 0.6643, 0.787], ["O", 0.6524, 0.4932, 0.6731], ["O", 0.1191, 0.1488, 0.8531], ["In", 0.534, 0.0099, 0.7063], ["Er", 0.1555, 0.5007, 0.9378], ["Er", 0.6816, 0.9879, 0.934], ["O", 0.2165, 0.0932, 0.7451], ["O", 0.1756, 0.3339, 0.622], ["O", 0.6594, 0.7145, 0.8009], ["O", 0.0079, 0.9989, 0.9616], ["O", 0.745, 0.9612, 0.8505], ["O", 0.1279, 0.389, 0.7822], ["In", 0.8402, 0.9837, 0.7249], ["O", 0.4862, 0.9926, 0.6263], ["O", 0.6511, 0.0019, 0.6733], ["In", 0.649, 0.6537, 0.6445], ["O", 0.5503, 0.1569, 0.7903], ["In", 0.6681, 0.1731, 0.6478], ["In", 0.3496, 0.8571, 0.9396], ["In", 0.6704, 0.3344, 0.8148], ["O", 0.6709, 0.8343, 0.962], ["O", 0.0025, 0.0194, 0.625], ["O", 0.1568, 0.338, 0.9607], ["O", 0.9944, 0.1897, 0.6746]]}, "definitions": "The barrier for holes is the channel's valence edge less the insulator's, and that for electrons is the insulator's conduction edge less the channel's. By our own rule, the glass's valence edge passes over one filled level for every 20 anions, which in oxides usually puts it 0.2 to 0.7 eV under the highest, and with nitrogen can put it further. Its conduction edge passes over up to as many empty levels that are spread over fewer than ten atoms.", "run_times": ["r²SCAN and HSE06 on the channel's crystal in our DFT code (4 atoms): 11 s on 16 vCPUs (Intel Xeon).", "melt, quench and vibrations of the glass with PET-MAD, 6 runs (110 atoms): 1,863 to 2,086 s each on 4 vCPUs (AMD EPYC).", "r²SCAN relaxation of the glass in our DFT code, 6 runs (110 atoms): 272 to 1,212 s each on 16 vCPUs (Intel Xeon).", "levels of the glass in our DFT code, once with HSE06 and twice with dielectric-dependent PBE0, 6 runs (110 atoms): 610 to 817 s each on 16 vCPUs (Intel Xeon).", "melt and quench of the insulator on the channel with PET-MAD, 10 runs (292 atoms): 490 to 2,083 s each on 16 vCPUs (AMD EPYC, Intel Xeon).", "r²SCAN relaxation of the stack in our DFT code, 10 runs (382 atoms): 544 to 1,823 s each on 16 vCPUs (Intel Xeon)."]}